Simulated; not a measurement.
{"material": "amorphous SiO₂/largely crystalline HfO₂ with an oxide layer of 75% Ba and 25% Rb", "family": "dipole layers between amorphous silica and largely crystalline hafnia", "design": {"dopant": "Ba", "codopant": "Rb", "share": 25}, "added_cations_1e14_per_cm2": {"Ba": 5.44, "Rb": 1.81}, "method": "Learned potentials made this structure. NEP89 quenched the two films, and PET-MAD relaxed them, and then, with every mass set to 25 u, melted the middle of the stack at 5000 K, held it at 3200 K for 4.5 ps, cooled it to 1400 K in 9 ps and then to 100 K, and relaxed it. r²SCAN at 500 eV (PAW, Γ point, dipole correction) then relaxed it for up to 12 steps, towards 0.12 eV/Å. Atoms tagged 0 stayed where the potentials put them, and those tagged 2 moved as one body. The undoped stacks' and crystalline oxides' values were calculated beforehand in the DFT code, with the same PAW files. A threshold shift is the vacuum step of a blank, which is the same stack with a layer of HfO₂, less this stack's.", "check_against_measurements": "This method missed its check: for six elements, differences between mean shifts were 0.32 V off, where 0.25 was allowed and predicting no change gives 0.44. That supports a large change's direction, and not its size. The other quantities are unchecked. No measured shift was compared for Ba. No measured shift was compared for Rb.", "limits": "There is no silicon channel, gate metal or fixed charge, and the layer was put at the interface by hand. The potentials have no explicit long-range electrostatics. PET-MAD's energies favour large dipoles more than r²SCAN's do, so it probably exaggerates differences between layers. The slab's free faces can set its gap. The melt's height is fixed by an assumed volume for each oxide, which the added thickness mostly repeats.", "note": "This is one small glass. Its step scatters from glass to glass by 0.6 to 1.2 V, depending on the layer, so only the mean of many is a prediction. A state's shares are as the DFT code divides it among the atoms, and another division would give other shares.", "zero_of_the_shifts": "The blank only adds HfO₂ to HfO₂, which should shift nothing, yet its vacuum step lies 0.26 ± 0.05 V from that of the stack with no layer, for an unknown cause. So the zero of these shifts is unsure by about that much, and those from the blank were mostly more negative than the measured ones.", "threshold_shift_of_all_cells_V": {"mean": -1.419, "standard_error": 0.091, "cells": 123, "mean_from_the_stack_with_no_layer": -1.155}, "r2SCAN": {"vacuum_step_hafnia_less_silica_eV": -1.197, "slab_gap_eV": 4.053, "highest_filled_state_shares": {"O": 0.95, "Si": 0.0, "Hf": 0.03, "Ba": 0.01, "Rb": 0.0}, "lowest_empty_state_shares": {"O": 0.47, "Si": 0.02, "Hf": 0.09, "Ba": 0.39, "Rb": 0.04}, "threshold_shift_V": 0.181, "largest_force_left_eV_per_angstrom": 0.084, "dopants": {"Ba": {"effective_coordination_number": 5.6, "oxygen_bond_angstrom": 2.693, "share_of_its_oxygens_on_Si": 0.54, "share_of_its_oxygens_on_Hf": 0.54}, "Rb": {"effective_coordination_number": 7.45, "oxygen_bond_angstrom": 3.02, "share_of_its_oxygens_on_Si": 0.64, "share_of_its_oxygens_on_Hf": 0.5}}, "Si_O_Si_bridges": 43, "oxygens_on_one_Si": 10, "O_O_bonds": 0}, "structure_from_the_learned_potentials": {"cell_angstrom": [10.5, 10.5, 30.0], "elements": "O Si O O O Si Si Si Si O O Si O O O O Si O O O O O O Si O Si O O O O O Si O O O O Si O O Si O O Si O Si Si O O O Si Si Si Si O Si Si O Si O O O Si Si O O O O O O O O O O Hf O O O Hf Hf Hf O O O Hf O O O O Hf Hf Hf Hf O Hf Hf O O O O O Hf Hf O O O Hf Hf Hf O O O O O O O Hf O O O O O O O Hf O O Hf Hf Hf O O Hf O O O O Hf O O O O O O Hf O O Ba O O O O Ba Rb O Ba Ba Ba Ba Rb", "tags": "100111011111110000011000110101110111101010111000010100011101000001110001222211122121211111112122112221212221222211121112211212122111221122112212111111111111111", "positions_angstrom": [[2.974, 0.987, 12.545], [4.524, 10.298, 6.059], [1.972, 4.996, 6.605], [3.532, 0.077, 10.129], [1.988, 4.954, 11.006], [2.708, 1.258, 10.919], [3.104, 3.962, 7.175], [7.668, 5.446, 16.761], [6.088, 8.205, 10.858], [0.913, 8.435, 10.518], [1.516, 9.413, 13.027], [0.589, 8.477, 12.114], [0.592, 1.293, 13.897], [7.372, 2.432, 10.247], [4.598, 0.019, 7.697], [3.506, 0.895, 5.396], [0.924, 6.164, 7.07], [7.426, 4.479, 6.452], [9.435, 8.549, 8.769], [8.398, 4.085, 17.233], [8.759, 0.032, 10.096], [1.912, 10.171, 7.001], [0.801, 6.593, 8.64], [9.848, 1.529, 6.403], [3.599, 10.168, 18.238], [8.137, 6.281, 11.203], [3.828, 8.836, 5.835], [8.023, 6.65, 12.768], [4.62, 3.964, 6.508], [0.856, 4.429, 13.362], [4.573, 4.984, 11.08], [10.42, 7.55, 9.579], [3.237, 8.404, 8.354], [6.932, 9.307, 11.691], [7.1, 7.114, 10.286], [3.195, 5.877, 13.149], [1.877, 0.398, 13.677], [7.57, 10.186, 7.652], [5.768, 5.498, 13.463], [2.565, 8.672, 6.879], [9.532, 9.006, 12.211], [9.697, 3.078, 6.81], [4.63, 5.978, 12.374], [4.995, 7.491, 11.865], [7.073, 6.431, 14.097], [2.15, 1.126, 6.279], [9.974, 0.565, 7.717], [9.91, 5.659, 6.686], [6.497, 2.114, 7.039], [3.304, 4.286, 10.264], [7.138, 0.727, 6.469], [8.398, 10.079, 11.627], [8.919, 4.444, 7.158], [8.658, 4.427, 8.777], [4.135, 9.626, 8.982], [7.364, 3.878, 9.655], [5.408, 8.901, 9.616], [1.648, 5.525, 12.55], [6.092, 4.233, 8.654], [0.871, 6.961, 12.635], [2.488, 2.455, 7.175], [8.942, 10.105, 8.535], [6.124, 3.7, 7.111], [1.508, 7.546, 6.396], [8.492, 1.073, 5.624], [7.624, 4.752, 11.062], [8.271, 0.825, 12.576], [9.588, 6.544, 10.566], [3.309, 4.565, 8.641], [6.03, 0.002, 5.523], [0.724, 1.404, 5.546], [3.486, 2.702, 10.609], [3.591, 2.707, 22.786], [5.341, 3.823, 23.067], [0.094, 5.234, 22.586], [5.334, 5.194, 24.536], [1.837, 9.673, 20.764], [6.809, 1.822, 16.421], [7.091, 10.243, 20.457], [7.094, 1.24, 24.177], [7.092, 10.484, 22.595], [5.62, 1.001, 19.951], [1.84, 10.444, 24.549], [5.075, 2.813, 19.413], [7.088, 7.958, 22.778], [7.327, 9.082, 18.891], [8.472, 1.479, 17.456], [2.385, 2.437, 17.142], [3.711, 10.383, 20.243], [1.887, 3.021, 18.995], [10.485, 5.31, 20.409], [8.955, 2.711, 18.961], [3.579, 5.234, 22.586], [8.964, 7.871, 19.106], [8.845, 3.822, 23.07], [8.838, 5.197, 24.537], [4.583, 2.224, 15.004], [5.241, 4.059, 21.033], [8.846, 10.445, 24.547], [5.342, 10.445, 24.55], [5.339, 9.075, 23.077], [7.08, 5.1, 20.527], [3.588, 10.483, 22.593], [3.233, 1.87, 20.01], [0.094, 2.707, 22.788], [3.585, 6.485, 24.171], [1.842, 3.825, 23.074], [10.439, 10.493, 20.377], [0.093, 10.485, 22.589], [0.087, 7.959, 22.781], [5.345, 2.387, 24.597], [1.834, 7.638, 24.601], [0.292, 6.88, 19.271], [8.598, 6.411, 20.454], [0.423, 1.68, 19.432], [3.593, 1.238, 24.177], [7.59, 2.392, 14.773], [3.622, 4.297, 18.866], [7.99, 5.52, 15.109], [1.844, 2.387, 24.604], [5.339, 7.635, 24.599], [10.204, 9.447, 18.696], [3.232, 7.155, 19.278], [7.086, 6.488, 24.166], [1.834, 4.416, 20.801], [7.084, 5.233, 22.581], [3.827, 1.062, 16.434], [8.839, 9.075, 23.073], [0.093, 1.236, 24.177], [5.273, 9.234, 20.966], [5.184, 2.521, 17.461], [3.784, 5.683, 20.342], [7.095, 2.708, 22.783], [8.835, 7.637, 24.598], [8.903, 9.132, 20.975], [5.679, 6.324, 19.931], [1.837, 9.075, 23.074], [3.587, 7.958, 22.787], [5.748, 0.139, 16.291], [8.969, 3.933, 20.906], [1.838, 5.195, 24.548], [8.843, 2.388, 24.604], [8.582, 1.128, 20.265], [0.087, 6.489, 24.171], [0.098, 4.083, 18.767], [1.196, 1.318, 10.539], [1.762, 8.365, 17.808], [7.029, 3.458, 19.322], [6.542, 7.736, 14.794], [8.28, 6.794, 17.511], [2.67, 0.039, 15.088], [9.967, 2.6, 11.517], [4.995, 9.643, 13.734], [6.068, 5.475, 16.911], [5.556, 7.987, 17.625], [4.009, 4.461, 15.929], [10.036, 3.211, 15.274], [6.172, 2.493, 12.662], [8.806, 9.712, 15.042]]}, "structure_after_r2SCAN": {"cell_angstrom": [10.5, 10.5, 30.0], "elements": "O Si O O O Si Si Si Si O O Si O O O O Si O O O O O O Si O Si O O O O O Si O O O O Si O O Si O O Si O Si Si O O O Si Si Si Si O Si Si O Si O O O Si Si O O O O O O O O O O Hf O O O Hf Hf Hf O O O Hf O O O O Hf Hf Hf Hf O Hf Hf O O O O O Hf Hf O O O Hf Hf Hf O O O O O O O Hf O O O O O O O Hf O O Hf Hf Hf O O Hf O O O O Hf O O O O O O Hf O O Ba O O O O Ba Rb O Ba Ba Ba Ba Rb", "tags": "100111011111110000011000110101110111101010111000010100011101000001110001222211122121211111112122112221212221222211121112211212122111221122112212111111111111111", "positions_angstrom": [[2.884, 1.022, 12.447], [4.524, 10.298, 6.059], [1.972, 4.996, 6.605], [3.493, 0.069, 10.11], [2.002, 5.001, 10.964], [2.649, 1.286, 10.829], [3.104, 3.962, 7.175], [7.786, 5.818, 16.536], [6.128, 8.158, 10.713], [0.923, 8.443, 10.513], [1.537, 9.402, 13.042], [0.59, 8.497, 12.107], [0.511, 1.281, 13.804], [7.384, 2.401, 10.183], [4.598, 0.019, 7.697], [3.506, 0.895, 5.396], [0.924, 6.164, 7.07], [7.426, 4.479, 6.452], [9.435, 8.549, 8.769], [8.569, 4.503, 17.046], [8.788, 0.054, 10.092], [1.912, 10.171, 7.001], [0.801, 6.593, 8.64], [9.848, 1.529, 6.403], [3.692, 10.579, 17.904], [8.104, 6.274, 11.067], [3.828, 8.836, 5.835], [7.927, 6.792, 12.569], [4.62, 3.964, 6.508], [0.968, 4.456, 13.346], [4.582, 4.952, 11.061], [10.432, 7.561, 9.57], [3.237, 8.404, 8.354], [6.991, 9.206, 11.569], [7.065, 7.028, 10.079], [3.208, 5.998, 13.064], [1.838, 0.443, 13.597], [7.57, 10.186, 7.652], [5.765, 5.598, 13.387], [2.565, 8.672, 6.879], [9.56, 9.065, 12.212], [9.697, 3.078, 6.81], [4.634, 6.026, 12.28], [4.991, 7.501, 11.7], [7.041, 6.615, 13.929], [2.15, 1.126, 6.279], [9.974, 0.565, 7.717], [9.91, 5.659, 6.686], [6.497, 2.114, 7.039], [3.298, 4.286, 10.245], [7.138, 0.727, 6.469], [8.384, 10.069, 11.602], [8.919, 4.444, 7.158], [8.658, 4.427, 8.777], [4.135, 9.626, 8.982], [7.369, 3.856, 9.626], [5.452, 8.944, 9.535], [1.674, 5.572, 12.497], [6.092, 4.233, 8.654], [0.836, 6.969, 12.613], [2.488, 2.455, 7.175], [8.942, 10.105, 8.535], [6.124, 3.7, 7.111], [1.508, 7.546, 6.396], [8.492, 1.073, 5.624], [7.623, 4.729, 11.036], [8.134, 0.787, 12.565], [9.582, 6.549, 10.524], [3.309, 4.565, 8.641], [6.03, 0.002, 5.523], [0.724, 1.404, 5.546], [3.477, 2.703, 10.55], [3.699, 3.194, 22.4], [5.449, 4.311, 22.682], [0.203, 5.721, 22.2], [5.443, 5.682, 24.151], [1.946, 10.111, 20.406], [6.966, 2.173, 16.196], [7.193, 10.683, 20.066], [7.202, 1.728, 23.791], [7.2, 10.971, 22.209], [5.733, 1.418, 19.506], [1.948, 10.932, 24.163], [5.183, 3.246, 19.036], [7.197, 8.445, 22.392], [7.445, 9.549, 18.481], [8.65, 1.871, 17.17], [2.443, 2.823, 16.828], [3.818, 10.833, 19.886], [2.007, 3.459, 18.678], [10.606, 5.787, 20.025], [9.092, 3.156, 18.688], [3.688, 5.722, 22.2], [9.075, 8.328, 18.75], [8.953, 4.31, 22.685], [8.946, 5.685, 24.152], [4.392, 2.593, 14.608], [5.332, 4.516, 20.643], [8.955, 10.932, 24.161], [5.45, 10.933, 24.165], [5.447, 9.563, 22.692], [7.176, 5.543, 20.14], [3.696, 10.97, 22.208], [3.357, 2.315, 19.686], [0.202, 3.195, 22.402], [3.693, 6.973, 23.785], [1.95, 4.312, 22.688], [10.551, 10.925, 20.004], [0.201, 10.972, 22.204], [0.196, 8.446, 22.395], [5.453, 2.875, 24.211], [1.942, 8.125, 24.215], [0.407, 7.354, 18.904], [8.702, 6.845, 20.062], [0.537, 2.129, 19.112], [3.701, 1.726, 23.791], [7.666, 2.802, 14.554], [3.734, 4.717, 18.476], [8.072, 5.822, 14.899], [1.952, 2.875, 24.218], [5.448, 8.123, 24.213], [10.318, 9.903, 18.312], [3.34, 7.532, 18.795], [7.195, 6.975, 23.781], [1.962, 4.887, 20.435], [7.192, 5.721, 22.196], [3.896, 1.448, 16.101], [8.948, 9.563, 22.688], [0.202, 1.724, 23.792], [5.386, 9.688, 20.587], [5.274, 2.911, 17.074], [3.882, 6.127, 19.946], [7.204, 3.196, 22.398], [8.943, 8.125, 24.212], [9.008, 9.564, 20.585], [5.782, 6.791, 19.597], [1.946, 9.563, 22.688], [3.695, 8.446, 22.401], [5.843, 0.555, 15.899], [9.09, 4.395, 20.524], [1.946, 5.683, 24.162], [8.951, 2.876, 24.218], [8.7, 1.558, 19.946], [0.196, 6.977, 23.785], [0.258, 4.532, 18.417], [1.146, 1.399, 10.426], [1.852, 8.844, 17.353], [7.128, 3.83, 19.014], [6.441, 7.916, 14.582], [8.394, 7.225, 17.171], [2.694, 0.194, 14.987], [9.879, 2.563, 11.566], [4.971, 9.788, 13.436], [6.195, 5.797, 16.756], [5.622, 8.358, 17.318], [4.086, 4.849, 15.684], [10.267, 3.328, 15.27], [6.099, 2.602, 12.547], [8.733, 9.868, 15.015]]}, "run_times": ["melt and quench of 2 cells with the learned potential PET-MAD, 64 runs (159 atoms): 1,761 to 6,635 s each on 4 vCPUs (AMD EPYC, Intel Xeon).", "r²SCAN relaxation, 123 runs (159 atoms): 126 to 4,817 s each on 16 vCPUs (AMD EPYC, Intel Xeon).", "HSE06 single point, 4 runs (159 atoms): 655 to 1,001 s each on 16 vCPUs (Intel Xeon)."]}